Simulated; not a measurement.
{"step": "Al(CH3CH(CH3)O)(N(CH3)2)* → Al(N(CH3)2)* + CH3CH(CH3)O*", "face": "Al₃Ti(110)", "about": "Part of a network of reactions for the thermal atomic layer deposition of Al3Ti on itself. The slab was cut from the crystal at rev-vdW-DF2's lattice (a = 3.833, c = 8.610 Å), and is 8.1 Å thick, with its lowest 57% of atoms held and Al outermost. In rev-vdW-DF2 it had the lowest surface energy of 23 endings of 9 low-index faces that aren't polar, each in its smallest cell, at chemical potentials midway between those of the film's equilibria with its two neighbouring solids. In rev-vdW-DF2's tests of this slab with Cl, CO and an adatom, a finer k-mesh than the energies' moved an energy of adsorption by up to 0.03 eV (1.9%), a wider cell (where the site was the same) by 0.007 eV (0.5%), and more held layers by 0.07 eV (4.5%), where the percentages are of those energies' mean size.", "method": "Plane-wave PAW DFT in our DFT code. rev-vdW-DF2 made the structures and vibrations, from starts that learned potentials proposed, and r²SCAN+rVV10, optB88-vdW and RPBE are single points on those structures. optB88-vdW is close kin to rev-vdW-DF2, so their agreement shows little, and RPBE has no dispersion, so it binds large fragments too weakly. A star marks what is adsorbed. Each fragment is alone in its cell on a clean face, where a film that grows is crowded and rough. Energies are electronic, with no zero-point energy unless they say so. The slab is Al66Ti18, with its lowest 48 atoms held, in a cell of 1.40 nm² by 27.5 Å, with a dipole correction. Its k-mesh is 2×2 shifted for structures and 3×3 shifted for energies, which are extrapolated from a Gaussian smearing of 0.2 eV. Each energy had a search for lower electronic states. rev-vdW-DF2's also tested for a magnet, and the other methods have spin only where it found one. Wavenumbers are with the slab held still, so by the reduced mass the stretch of a bond to one of its atoms is too low, by up to about half where that atom is much the lighter. Reactants and products are each at their lowest found, and apart, from runs that aren't among those timed here. Atoms count as bonded within 1.22 times the sum of their covalent radii plus 0.1 Å, and hollows of different stacking aren't told apart.", "search": "The learned potential PET-MAD began 18 scans and 40 guesses with the bonds half made, and refined the lowest, which it also tried at 24 other places. Another learned potential climbed from 32 copies of the lowest tops. DFT tried 4 of the lowest paths, and a lower one may exist. Moves between sites and conformers are taken to be faster than the step. One calculator jumped between all these structures, which is the likely cause of any warning on its trajectory's energy.", "known_errors": ["Against 15 barriers of small molecules on Ru, Rh, Ir and NiAl, derived from measurements (three are those of functionals that match molecular beams, one of them RPBE), the mean absolute error was 0.41 eV (46% of the mean size) in rev-vdW-DF2, 0.50 (55%) in r²SCAN+rVV10, 0.35 (39%) in optB88-vdW and 0.16 (18%) in RPBE. On average rev-vdW-DF2 put the 7 from the gas 0.56 eV (77%) too low, the 5 splittings on the surface 0.29 eV (31%) too low and the 3 recombinations 0.28 eV (22%) too high. In rev-vdW-DF2, 29 differences between them of over 0.2 eV (0.87 on average) were 58% off, and 86% had the right sign. So rev-vdW-DF2 missed our pass mark (0.2 eV and 25%, with differences under 50% off and 85% right in sign). RPBE met it. Trends between faces are barely tested. No measured case had a halogen, a precursor or a large ligand, or was on Mo or a silicide.", "In all 26 whole reactions that were checked against tabulated enthalpies (of metal halides, carbonyls and RuO₄), all four methods put the way from the gaseous precursor to the film too far uphill, by a mean 1.6 to 1.9 eV a molecule (47% to 57% of the mean size). Their spread doesn't show this error, and how it's shared among the steps is unknown.", "A random 162 steps were searched again on PET-MAD alone, about three times as hard and from another seed. In rev-vdW-DF2 its top was over 0.1 eV lower (about 14% of a typical barrier) in 24, and that much higher in 11. Only 10 of the lower ones were converged saddles that lead to the products, and those were at most 0.5 eV lower.", "As a test of the program alone, VASP made r²SCAN+rVV10 single points on the same structures for 1099 steps of smaller fragments without spin. Its barriers differed from our DFT code's by a mean 0.004 eV (0.6% of their mean size), and by at most 0.03."], "outcome": "The top is a saddle that was converged on DFT's forces, with a negative curvature along its mode. DFT relaxations from its two sides gave the structures before and after it. Those could stop at 0.05 eV/Å, so either may be a shelf and no true minimum.", "top_above_the_reactants_eV": {"rev-vdW-DF2": 0.99, "r²SCAN+rVV10": 1.12, "optB88-vdW": 1.0, "RPBE": 1.08, "range": "0.13 eV, 12% of their mean size (0.13 eV without RPBE)"}, "reaction_energy_eV": {"rev-vdW-DF2": 0.66, "r²SCAN+rVV10": 0.71, "optB88-vdW": 0.69, "RPBE": 0.67, "range": "0.05 eV, 7% of their mean size (0.05 eV without RPBE)", "signs": "agree"}, "rates": {"about": "By transition-state theory, at kT/h over the highest in free energy of the top and the two sides, with no tunnelling, diffusion or count of equivalent paths. Where two fragments meet, a constant is per site, and is to be multiplied by both coverages. The adsorbate's atoms vibrate harmonically on a rigid slab, with imaginary modes and those under 50 cm⁻¹ raised to that, which understates the entropy of what is loosely bound.", "°C": [200, 300, 400], "forward": {"rev-vdW-DF2_zero_point_change_to_the_top_eV": -0.03, "rev-vdW-DF2_prefactor_over_the_top_at_300_°C_per_s": "4.8e+12", "log10_rate_constant_per_s": {"rev-vdW-DF2": [2.5, 4.3, 5.6], "r²SCAN+rVV10": [1.0, 3.1, 4.5], "optB88-vdW": [2.3, 4.1, 5.4], "RPBE": [1.4, 3.4, 4.8], "range": [1.5, 1.2, 1.1], "range_without_RPBE": [1.5, 1.2, 1.1]}}, "backward": {"rev-vdW-DF2_zero_point_change_to_the_top_eV": -0.02, "rev-vdW-DF2_prefactor_over_the_top_at_300_°C_per_s": "4.0e+12", "log10_rate_constant_per_s": {"rev-vdW-DF2": [9.3, 9.9, 10.3], "r²SCAN+rVV10": [8.4, 9.2, 9.7], "optB88-vdW": [9.4, 10.0, 10.4], "RPBE": [8.4, 9.1, 9.6], "range": [1.0, 0.9, 0.8], "range_without_RPBE": [1.0, 0.8, 0.7]}}}, "in_rev-vdW-DF2": {"apart": {"Al(CH3CH(CH3)O)(N(CH3)2)*": "Al to 4 Al and 1 Ti; O to 1 Al; N to 1 Al", "Al(N(CH3)2)*": "Al to 4 Al and 1 Ti; N to 1 Al", "CH3CH(CH3)O*": "O to 2 Al"}, "along_the_path": {"before": {"eV_against_the_top_on_the_structures_mesh": -0.86, "parting_Al1–O12_Å": 1.85, "bonded": "Al to 4 Al and 1 Ti; O to 1 Al; N to 1 Al"}, "top": {"eV_against_the_top_on_the_structures_mesh": 0.0, "parting_Al1–O12_Å": 2.62, "bonded": "Al to 4 Al and 1 Ti; O to 2 Al; N to 1 Al"}, "after": {"eV_against_the_top_on_the_structures_mesh": -0.24, "parting_Al1–O12_Å": 3.7, "bonded": "Al to 4 Al and 1 Ti; O to 2 Al; N to 1 Al"}}, "at_the_top": {"bonds_to_the_slab_Å": {"Al1–Ti(s)": [2.52], "Al1–Al(s)": [2.63, 2.73, 3.09, 3.15], "O12–Al(s)": [1.91, 2.27], "N17–Al(s)": [2.17]}, "own_bonds_Å": {"C2–C6": 1.52, "C6–C8": 1.52, "C6–O12": 1.46, "Al1–N17": 1.92, "C13–N17": 1.48, "N17–C18": 1.48}, "bader_charge_e": -1.28, "bader_charges_e": {"Al1": 0.55, "C2": 0.02, "C6": 0.44, "C8": 0.01, "O12": -1.4, "C13": 0.29, "N17": -1.5, "C18": 0.3}, "work_function_eV": {"clean": 4.3, "with_it": 3.38}, "d_band_centre_of_the_bonded_atoms_when_clean_eV": 1.23, "largest_move_of_a_slab_atom_Å": 0.26, "wavenumbers_cm-1": "147i 24 56 73 87 95 114 156 169 180 222 224 234 249 260 267 286 338 383 390 440 522 538 782 894 898 901 915 1023 1073 1079 1100 1126 1130 1148 1210 1313 1329 1347 1363 1383 1409 1416 1421 1426 1433 1435 1441 1444 1453 2859 2890 2893 2913 2928 2943 2953 2965 2978 2997 3000 3001 3013", "structure_Å": "Al1 0.00 0.00 1.16; C2 -3.01 2.48 3.54; H3 -3.10 3.21 4.36; H4 -2.90 1.47 3.98; H5 -3.95 2.50 2.96; C6 -1.83 2.83 2.66; H7 -1.98 3.84 2.23; C8 -0.50 2.81 3.41; H9 0.33 3.09 2.75; H10 -0.31 1.80 3.83; H11 -0.53 3.52 4.25; O12 -1.77 1.89 1.54; C13 -2.07 -1.25 2.84; H14 -2.58 -2.22 2.99; H15 -1.92 -0.78 3.83; H16 -2.72 -0.60 2.24; N17 -0.77 -1.44 2.17; C18 0.11 -2.26 3.03; H19 0.24 -1.79 4.02; H20 1.10 -2.39 2.56; H21 -0.33 -3.26 3.17; Ti(s) 0.60 0.06 -1.29; Al(s) -2.12 -0.01 -1.17; Al(s) -0.88 -2.27 0.16; Al(s) 1.93 -2.08 -0.07; Al(s) -0.78 2.33 -0.03; Al(s) -3.46 2.15 0.04"}}, "run_times": ["a search for a fragment's poses with the learned potential PET-MAD (105 atoms): 1,076 s on 16 vCPUs (Intel Xeon).", "a search for a step's saddles with the learned potential PET-MAD (105 atoms): 804 s on 16 vCPUs (Intel Xeon).", "rev-vdW-DF2 search for a saddle and its ends in our DFT code, with the learned potential PET-MAD choosing the steps, 2 runs (105 atoms): 329 to 1,063 s each on 16 vCPUs (AMD EPYC, Intel Xeon).", "rev-vdW-DF2 relaxation of a slab in our DFT code (84 atoms): 22 s on 16 vCPUs (AMD EPYC).", "rev-vdW-DF2 single point on a slab in our DFT code, with a search for lower electronic states, 3 runs (84 to 105 atoms): 15 to 283 s each on 16 vCPUs (AMD EPYC, Intel Xeon).", "r²SCAN+rVV10 single point on a slab in our DFT code, with a search for lower electronic states, 2 runs (84 to 105 atoms): 85 to 121 s each on 16 vCPUs (AMD EPYC).", "optB88-vdW single point on a slab in our DFT code, with a search for lower electronic states, 2 runs (84 to 105 atoms): 29 to 120 s each on 16 vCPUs (AMD EPYC, Intel Xeon).", "RPBE single point on a slab in our DFT code, with a search for lower electronic states, 2 runs (84 to 105 atoms): 21 to 35 s each on 16 vCPUs (AMD EPYC).", "searches for saddles and their ends with a learned potential, and not DFT (105 atoms): 25 s on one shared H100.", "rev-vdW-DF2 force constants of an adsorbate by finite differences in our DFT code, 4 runs (105 atoms): 384 to 1,605 s each on 16 vCPUs (AMD EPYC, Intel Xeon)."]}